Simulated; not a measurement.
{"formula": "Fe5Ir", "space_group": "Cmmm", "property": "electric field gradients and quadrupole couplings", "method": {"name": "r²SCAN", "program": "dft", "known_error": "These runs use the DFT code's usual PAW data, as the ground state did."}, "notes": ["The gradients are for atoms at rest. Vzz is the tensor's principal value of largest size. A coupling is the size of eQVzz/h, for the isotope's tabulated quadrupole moment Q (Stone, IAEA, INDC(NDS)-0833, 2021). A site's number counts its element's sites in the structure's order.", "Spin–orbit coupling is left out, which can move the gradients at and beside Ir. In our tests it moved some heavy elements' by next to nothing, and Bi's in Bi₂Se₃ by over half.", "The gradients are those of the magnetic state, whose order, uneven filling of the orbitals or slight distortion can give a site a gradient or an asymmetry that the structure's symmetry forbids. Where it makes a site's atoms differ, the largest is given. An NQR line leaves out the hyperfine field of that order, which would split it.", "The remaining notes are on the crystal's structure and ground state.", "r²SCAN puts the magnetic metals Cr, Fe and Co too low in energy beside many of their compounds, so one that has been made can seem unstable, most of all where that element is among its competing phases.", "The magnetic orders were compared without spin–orbit coupling, which is strong on Ir, and can change which is lowest.", "r²SCAN can give a metal moments that are too large, or that the real one lacks, and can choose the wrong order."], "caution": "Some of these results are doubtful; see the notes after them.", "structure": {"cell": {"a": 4.121, "b": 8.767, "c": 4.106}, "sites": [["Fe", "2a", 0, 0, 0], ["Fe", "4i", 0, 0.3301, 0], ["Fe", "4j", 0, 0.168, 0.5], ["Ir", "2c", 0.5, 0, 0.5]], "relaxed_in": "r²SCAN", "starting_structure": "a calculated one from the Alexandria database"}, "values": {"sites": {"Fe1": {"Vzz_1e21_V_per_m2": -0.6, "asymmetry": 0.88}, "Fe2": {"Vzz_1e21_V_per_m2": 0.15, "asymmetry": 0.43}, "Fe3": {"Vzz_1e21_V_per_m2": -0.36, "asymmetry": 0.65}, "Ir": {"Vzz_1e21_V_per_m2": -1.9, "asymmetry": 0.61, "Vzz_axis": "along c", "isotope": "191Ir", "quadrupole_coupling_size_MHz": 37.5, "highest_NQR_line_MHz": 19.8}}}, "ground_state": {"method": "r²SCAN", "program": "dft", "energy_above_hull_meV_per_atom": 2, "magnetic_order": "ferromagnetic"}, "notes_on_the_results": {"notes": ["By Löwdin's projections in the DFT code, Ir's d orbitals hold 8.14 electrons, and dxy + dx²−y² − (dxz + dyz)/2 − dz² is −0.02, with z along the axis of Vzz. These counts move charge from anions to cations, so they compare only between sites with like neighbours, and to about 0.03 electron. A positive imbalance makes Vzz more positive, but uneven p orbitals, which aren't counted, often outweigh it.", "The gradient at Ir is less sure than the known error says.", "At Fe1, Fe2 and Fe3, a coarser mesh of k-points may change the gradient by up to a quarter, or by 0.04 × 10²¹ V/m² where it is small.", "Where the asymmetry is near 1, Vzz's sign and axis say little."]}, "run_times": {"this_property": ["r²SCAN single point with electric field gradients (6 atoms, 5,400 k-points, spin-polarised): 2.0 min on 16 vCPUs (Intel Xeon).", "r²SCAN single point with electric field gradients on a coarser k-mesh as a check (6 atoms, 2,560 k-points, spin-polarised): 3.7 min on 4 vCPUs (Intel Xeon).", "r²SCAN single point (6 atoms, 1,152 k-points, spin-polarised): 70 s on 4 vCPUs (AMD EPYC).", "Together these used 51 vCPU-minutes."]}}